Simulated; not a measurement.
{"film": "amorphous MgSiO₃", "gas": "Ar", "method": "Plane-wave PAW DFT in VASP 6.6.1, at Γ, in fixed periodic cells with one neutral molecule or atom of the gas. The learned potential PET-MAD-S 1.6, with D3, proposed the sites and paths, and chose the optimiser's steps. Any structure here was then relaxed on r²SCAN+rVV10's own forces, with a cutoff of 400 eV and VASP's standard PAW datasets for most non-metals. Those settings also gave the vibrations, and leave multiple bonds such as N₂'s about 1% too long. Energies are single points at those structures, with more accurate datasets and a cutoff of 600 eV, in r²SCAN+rVV10, rev-vdW-DF2, PBE0-D3(BJ) and r²SCAN. The last lacks long-range dispersion, and any of them may prefer another site or path than the first's. Spin is assumed to be absent. Energies have no zero-point or thermal term, unless they say so.", "cells": "The film is modelled by 5 periodic cells, with no surface, which were chosen from 8 for a low energy and a wide gap. They were quenched from the melt, with springs to keep hot anions from pairing: 5 by the learned potential NEP89, under 1 GPa, at a median of about 9 K/ps. The learned potential PET-MAD-S 1.6 then annealed each briefly and kept whichever of 210 or more local disturbances lowered it, and r²SCAN+rVV10 relaxed it to zero stress. This case tried 5 of them, with their atoms relaxed again in VASP.", "check_against_measurements": "This case has no verdict of its own. r²SCAN+rVV10's medians, with zero-point energy, were compared with measurements by marks that were set beforehand. Plain, melt-quenched amorphous SiO₂ passes, against silica glass. For He, Ne, H₂, O₂, Ar and N₂ the barriers to diffusion are off by 0.11 eV (14%) on average, and the permeabilities, at 200 to 1,000 °C, by a factor of 5. With Kr too, the permeabilities' activation energies are off by 0.16 eV (19%). Ar's barriers are too high, and O₂'s and N₂'s too low. SiO₂ of ordinary density that was built by bond switching is too open: its permeabilities are about 30 times too high, and their activation energies just miss their mark of 25%. A looser set of four barriers to diffusion, whose real films may differ from these cells, is off by 44%, and misses its mark of 35%. He's in amorphous ZrSiO₄ is within 1%, and water's is too low by under 10% in SiO₂ and by about a quarter in porous SiCOH, but H₂'s in hydrogenated carbon is six times too high. Against membranes that probably have pores or defects, with no mark, the activation energies of He and H₂ in SiC:H are six to eight times too high, and in the most methylated SiCOH, He's is about 20% too high and CO₂'s a third of the measured one. So a deposited film may pass a gas far more easily than these cells do.", "known_errors": "These are of the barrier to permeation in r²SCAN+rVV10, with percentages of the values' mean size. A case's cells scatter by 0.42 eV (37%) on average, as a standard deviation, so a median of five is itself rough. In cells of 22 films, nearly all of light elements, eight k-points or single points in a second code (our DFT code) each moved it by under 0.01 eV (under 1%) on average. Relaxing at the final settings moved it by 0.02 eV (1%), mostly through one cell that fell by a fifth. In the learned potential, eight copies of the cell with one molecule lowered it by 0.04 eV (3%) on average, and by up to 0.12 eV, in the 20 that converged. A harder search from another seed gave the same value, to 0.03 eV, in 24 of 28 cells, a lower one in two, a higher one in one, and no path in one. ", "film_alone": {"atoms_in_a_cell": {"Mg": 22, "O": 66, "Si": 22}, "density_g_per_cm3": 2.81, "median_gap_at_Γ_eV": {"r²SCAN+rVV10": 4.24, "rev-vdW-DF2": 3.65, "PBE0-D3(BJ)": 6.2, "r²SCAN": 4.34}}, "definitions": "A cell's path is the lowest that was found on which the gas can go on without end, in any one direction, through the periodic film. A window is a narrow place between two voids, and a top is a maximum of the energy along a path. The barrier to permeation is the highest top's energy minus the free gas's, and is negative where the whole path lies below that. The barrier to diffusion is that top's energy minus the cell's lowest site's, for a gas that has come to equilibrium among the sites. The gas has to stay whole, with no new covalent bond, though it may bind to a metal's ion, and H₂O, NH₃, HF and H₂ to any cation. Nothing here includes pinholes, cracks, grain boundaries, pores wider than a cell or transport after a reaction, any of which can carry far more in a real film. The potential searched the windows, dropping any hop in which the gas reacts, and it alone shows that a path joins up. DFT converged those of its tops that could be the highest, and their rivals, and then relaxed to both sides of the highest. A ring is a loop of the film's bonds at that top. The gas is followed in straight lines from the top to the minima on both sides, and may cross the smallest ring well before or after the top, which counts only if that ring is still whole. A larger ring is also named if one was found around the gas at the top. A top's lowest vibration is taken for the one along the path, and is left out. The gas's vibrations are harmonic, with the film held. One whose force constant is negative or under 0.05 eV/Å² is listed as soft, and is raised to that wherever it's used. The film's strain energy is that of its atoms as they stand, with the gas taken away, minus the relaxed film's. Two of the film's atoms count as bonded up to 0.33 Å beyond their covalent radii's sum, but not a metal to a metal, Si or Ge, nor two cations that only share an edge. A bond is listed as broken or made only if their distance also changes by more than 0.5 Å.", "cells_with_a_value": 5, "doubts": ["Some of these results are doubtful; see the notes after them."], "median_barrier_to_permeation_eV": {"r²SCAN+rVV10": 3.4, "rev-vdW-DF2": 3.56, "PBE0-D3(BJ)": 3.38, "r²SCAN": 3.67}, "methods_with_dispersion_agree_on_that": {"on_the_sign": true, "spread_eV": 0.18, "as_a_percent_of_r²SCAN+rVV10's": 5}, "median_barrier_to_diffusion_eV": {"r²SCAN+rVV10": 2.8, "rev-vdW-DF2": 2.84, "PBE0-D3(BJ)": 2.75, "r²SCAN": 2.8}, "r²SCAN+rVV10's_medians_with_the_gas's_zero-point_energy_eV": {"permeation": 3.43, "diffusion": 2.81}, "rough_permeability": {"about": "By transition-state theory at each cell's highest top alone: (kT/h) × (q_top/q_gas) × exp(−E/kT) × L²/(3V) ÷ RT. E is the barrier to permeation with no zero-point energy, L the path's repeat and V the cell's volume. q_top is the partition function of the gas's vibrations there, less the lowest, and q_gas the free ideal gas's in a unit volume, both from the bottoms of their wells. Every method takes r²SCAN+rVV10's vibrations. For a dilute gas, the flux through a film is this times the difference in pressure, divided by the thickness. It leaves out other paths and tops, tunnelling, the film's own motion and any change in the film on heating. It's therefore uncertain by a power of ten at best, and by many where the barrier is high, the film is cold or the cells differ.", "median_log10_of_mol_per_m_s_Pa": {"25 °C": {"r²SCAN+rVV10": -72.2, "rev-vdW-DF2": -74.9, "PBE0-D3(BJ)": -71.9, "r²SCAN": -76.8}, "200 °C": {"r²SCAN+rVV10": -50.8, "rev-vdW-DF2": -52.5, "PBE0-D3(BJ)": -50.6, "r²SCAN": -53.7}, "400 °C": {"r²SCAN+rVV10": -39.9, "rev-vdW-DF2": -41.2, "PBE0-D3(BJ)": -39.8, "r²SCAN": -42.0}, "900 °C": {"r²SCAN+rVV10": -29.0, "rev-vdW-DF2": -29.7, "PBE0-D3(BJ)": -28.9, "r²SCAN": -30.1}}, "r²SCAN+rVV10's_in_each_cell": {"25 °C": [-79.4, -60.9, -72.2, -80.0, -67.2], "200 °C": [-55.4, -43.7, -50.8, -55.5, -47.7], "400 °C": [-43.2, -34.9, -39.9, -43.1, -37.8], "900 °C": [-30.9, -26.1, -29.0, -30.5, -27.7]}}, "by_cell": {"cell 1": {"search": "The potential tried 72 windows and relaxed 123 hops among 67 sites, in 64,454 force calls. The path repeats after 10.8 Å. DFT was run at 3 of its 12 tops, and at 5 of rival paths.", "highest_top": {"energy_above_the_free_gas_eV": {"r²SCAN+rVV10": 3.82, "rev-vdW-DF2": 4.23, "PBE0-D3(BJ)": 3.68, "r²SCAN": 4.05}, "r²SCAN+rVV10": {"it_is": "a converged saddle", "zero-point_energy_above_the_free_gas's_eV": 0.04, "gas's_wavenumbers_per_cm": [230, 340], "nearest_contacts_Å": "Ar···Mg 2.29, Ar···O 2.46, Ar···O 2.62, Ar···O 2.62, Ar···O 2.66, Ar···O 2.71", "gas's_Bader_charge": -0.03, "from_its_centre_to_the_untouched_film's_nearest_atom_Å": 1.05, "film's_largest_move_Å": "Mg 1.73", "film's_strain_energy_eV": 2.45, "part_of_that_which_stays_once_the_film_is_relaxed_without_the_gas_eV": 0.24, "film's_bonds_changed": {"broken": {"Mg–O": 4}, "made": {"Mg–O": 5}}, "film's_atoms_within_4_Å_of_that_centre": "Mg -1.85 -0.59 1.22; O 1.80 1.62 0.44; O 1.37 0.48 -2.18; O -1.31 -2.26 0.13; O -0.64 0.61 2.51; O -1.27 -1.01 -2.16; Si 2.36 1.13 -1.06; O -3.02 0.56 0.29; Si -1.06 -2.48 -1.50; Mg -0.45 1.08 -2.89; O -0.89 -1.94 2.52; O -1.39 2.99 0.08; Mg 1.68 -1.42 -2.53; O 0.47 -2.87 -1.70; O 3.36 -0.12 -0.78; O 0.24 2.77 -2.11; Si -0.53 -0.64 3.49; Si -0.94 -3.15 1.44; Si 2.61 1.97 1.78; Mg -0.38 2.59 2.70; Si -0.92 3.56 -1.35; O 3.13 0.46 2.37; Si -2.77 -0.63 -2.77; Mg -3.08 2.42 0.77"}}, "barrier_to_diffusion_eV": {"r²SCAN+rVV10": 3.64, "rev-vdW-DF2": 3.92, "PBE0-D3(BJ)": 3.46, "r²SCAN": 3.59}, "the_step_across_that_top_in_r²SCAN+rVV10": {"gas's_move_Å": 3.5, "film's_largest_move_Å": 1.7, "smallest_ring_found_that_the_gas_passes_through": "Mg₃Si₃O₆", "top_above_the_minima_on_its_two_sides,_at_the_relaxations'_settings_eV": [3.01, 0.36]}}, "cell 2": {"search": "The potential tried 72 windows and relaxed 37 hops among 39 sites, in 25,112 force calls. The path repeats after 11.2 Å. DFT was run at 1 of its 4 tops, and at 0 of rival paths.", "highest_top": {"energy_above_the_free_gas_eV": {"r²SCAN+rVV10": 2.74, "rev-vdW-DF2": 2.9, "PBE0-D3(BJ)": 2.7, "r²SCAN": 3.0}, "r²SCAN+rVV10": {"it_is": "a converged saddle", "zero-point_energy_above_the_free_gas's_eV": 0.03, "gas's_wavenumbers_per_cm": [200, 280], "nearest_contacts_Å": "Ar···O 2.48, Ar···Mg 2.61, Ar···Mg 2.62, Ar···O 2.65, Ar···O 2.71, Ar···O 2.76", "gas's_Bader_charge": -0.06, "from_its_centre_to_the_untouched_film's_nearest_atom_Å": 1.27, "film's_largest_move_Å": "Mg 1.39", "film's_strain_energy_eV": 1.39, "part_of_that_which_stays_once_the_film_is_relaxed_without_the_gas_eV": 0.04, "film's_bonds_changed": {"broken": {"Mg–O": 8}, "made": {"Mg–O": 8}}, "film's_atoms_within_4_Å_of_that_centre": "O 1.19 1.81 1.20; Mg -1.15 -1.10 -2.07; Mg -1.13 -1.96 1.33; O -2.27 0.44 -1.30; O 1.48 -1.64 -1.58; O -2.34 -0.33 1.43; O -1.53 -2.29 -0.61; O 0.69 -2.66 0.89; O 1.41 1.78 -1.80; Mg 2.53 0.12 -1.46; Si 2.29 0.85 1.71; O 2.91 -0.29 0.69; Si -3.01 0.39 0.14; Mg 0.95 2.91 -0.20; Si 1.39 -2.86 -0.53; O 1.73 0.28 3.12; O -0.52 -2.26 3.12"}}, "barrier_to_diffusion_eV": {"r²SCAN+rVV10": 2.8, "rev-vdW-DF2": 2.84, "PBE0-D3(BJ)": 2.71, "r²SCAN": 2.8}, "the_step_across_that_top_in_r²SCAN+rVV10": {"gas's_move_Å": 6.6, "film's_largest_move_Å": 0.8, "smallest_ring_found_that_the_gas_passes_through": "Mg₃Si₃O₆", "larger_ring_found_around_the_gas_at_the_top": "Mg₅Si₂O₇", "top_above_the_minima_on_its_two_sides,_at_the_relaxations'_settings_eV": [2.41, 1.57]}}, "cell 3": {"search": "The potential tried 74 windows and relaxed 102 hops among 46 sites, in 46,863 force calls. The path repeats after 11.2 Å. DFT was run at 3 of its 5 tops, and at 6 of rival paths.", "highest_top": {"energy_above_the_free_gas_eV": {"r²SCAN+rVV10": 3.4, "rev-vdW-DF2": 3.56, "PBE0-D3(BJ)": 3.38, "r²SCAN": 3.67}, "r²SCAN+rVV10": {"it_is": "a converged saddle", "zero-point_energy_above_the_free_gas's_eV": 0.03, "gas's_wavenumbers_per_cm": [180, 350], "nearest_contacts_Å": "Ar···O 2.41, Ar···O 2.47, Ar···O 2.57, Ar···Si 2.72, Ar···O 2.77, Ar···Si 2.86", "gas's_Bader_charge": -0.04, "from_its_centre_to_the_untouched_film's_nearest_atom_Å": 1.75, "film's_largest_move_Å": "O 0.66", "film's_strain_energy_eV": 1.6, "film's_bonds_changed": "none", "film's_atoms_within_4_Å_of_that_centre": "O 1.72 1.33 -1.03; O -2.28 -0.29 0.91; O -0.67 -2.45 -0.35; Si -2.06 -1.76 0.20; O 0.01 2.61 0.94; Si 2.75 0.07 -0.80; Mg 0.75 -2.20 -1.68; Si 1.38 2.55 0.07; O 1.31 0.33 2.62; O 2.87 -0.47 0.78; Si 2.03 -1.04 2.11; O 0.93 -2.20 2.07; O 2.44 -1.15 -1.75; Mg -3.20 1.26 -0.34; Mg -2.26 0.42 2.80; O -2.75 0.99 -2.27; Mg 1.18 2.16 -2.80; O -3.13 -1.85 -1.01; O 2.69 2.52 1.01; Mg -0.41 -3.61 1.36; O -2.23 -2.84 1.46"}}, "barrier_to_diffusion_eV": {"r²SCAN+rVV10": 2.71, "rev-vdW-DF2": 2.69, "PBE0-D3(BJ)": 2.64, "r²SCAN": 2.7}, "the_step_across_that_top_in_r²SCAN+rVV10": {"gas's_move_Å": 2.9, "film's_largest_move_Å": 0.8, "smallest_ring_found_that_the_gas_passes_through": "Mg₂Si₄O₆", "top_above_the_minima_on_its_two_sides,_at_the_relaxations'_settings_eV": [1.73, 0.39]}}, "cell 4": {"search": "The potential tried 72 windows and relaxed 137 hops among 54 sites, in 64,769 force calls. The path repeats after 18.7 Å. DFT was run at 8 of its 12 tops, and at 8 of rival paths.", "highest_top": {"energy_above_the_free_gas_eV": {"r²SCAN+rVV10": 3.89, "rev-vdW-DF2": 4.01, "PBE0-D3(BJ)": 3.88, "r²SCAN": 4.18}, "r²SCAN+rVV10": {"it_is": "a converged saddle", "zero-point_energy_above_the_free_gas's_eV": 0.03, "gas's_wavenumbers_per_cm": [200, 250], "nearest_contacts_Å": "Ar···O 2.60, Ar···Mg 2.71, Ar···O 2.73, Ar···O 2.76, Ar···O 2.80, Ar···O 2.82", "gas's_Bader_charge": -0.06, "from_its_centre_to_the_untouched_film's_nearest_atom_Å": 2.03, "film's_largest_move_Å": "O 1.96", "film's_strain_energy_eV": 2.92, "film's_bonds_changed": {"broken": {"Mg–O": 3}, "made": {"Mg–O": 2}}, "film's_atoms_within_4_Å_of_that_centre": "O -1.37 1.37 1.73; Mg 0.95 -2.34 -1.00; O 0.74 2.08 -1.59; O 1.53 -0.62 -2.20; O -2.69 -0.68 0.38; O -0.44 -2.74 0.49; Si 2.02 0.90 -1.80; O 2.83 0.79 -0.42; O 1.98 -2.11 0.75; Si -2.70 0.75 1.10; Mg -2.00 -2.19 -0.56; Si 0.68 -2.57 1.65; O 0.25 -1.46 2.78; Mg -0.48 0.34 3.15; Si 0.47 3.22 -0.40; O 1.45 3.02 0.84; Mg 3.35 -0.80 0.61; O -1.40 -1.10 -3.29; O -1.07 3.58 -0.12; O -3.28 1.90 0.09; O -0.72 -3.19 -1.94; Mg 3.14 2.07 1.05; Mg -1.57 0.84 -3.51"}}, "barrier_to_diffusion_eV": {"r²SCAN+rVV10": 3.64, "rev-vdW-DF2": 3.54, "PBE0-D3(BJ)": 3.57, "r²SCAN": 3.64}, "the_step_across_that_top_in_r²SCAN+rVV10": {"gas's_move_Å": 4.6, "film's_largest_move_Å": 2.3, "smallest_ring_found_that_the_gas_passes_through": "Mg₃Si₃O₆", "top_above_the_minima_on_its_two_sides,_at_the_relaxations'_settings_eV": [0.7, 2.48]}}, "cell 5": {"search": "The potential tried 74 windows and relaxed 127 hops among 48 sites, in 57,895 force calls. The path repeats after 10.9 Å. DFT was run at 3 of its 7 tops, and at 8 of rival paths.", "highest_top": {"energy_above_the_free_gas_eV": {"r²SCAN+rVV10": 3.11, "rev-vdW-DF2": 3.11, "PBE0-D3(BJ)": 3.16, "r²SCAN": 3.4}, "r²SCAN+rVV10": {"it_is": "a converged saddle", "zero-point_energy_above_the_free_gas's_eV": 0.03, "gas's_wavenumbers_per_cm": [190, 330], "nearest_contacts_Å": "Ar···O 2.45, Ar···Mg 2.46, Ar···O 2.50, Ar···Mg 2.63, Ar···O 2.74, Ar···O 2.75", "gas's_Bader_charge": -0.05, "from_its_centre_to_the_untouched_film's_nearest_atom_Å": 2.03, "film's_largest_move_Å": "O 1.05", "film's_strain_energy_eV": 1.55, "film's_bonds_changed": {"broken": {"Mg–O": 3}, "made": {"Mg–O": 5}}, "film's_atoms_within_4_Å_of_that_centre": "O 2.30 -0.33 0.76; Mg -2.08 1.21 -0.49; O -1.92 -0.42 -1.54; Mg 2.29 1.21 -0.46; O -1.72 1.53 1.48; O 0.89 1.35 2.22; Si -1.93 -1.86 -0.88; O 1.94 -0.21 -2.16; O -0.59 -2.80 -0.83; Si 1.98 0.16 2.25; O 1.25 2.26 -1.82; O -2.61 -1.72 0.60; Si -0.67 1.60 2.69; Mg 1.20 -3.08 0.03; Si 1.44 1.17 -3.02; O -1.82 2.05 -2.29; O 1.41 -1.10 3.11; O 2.90 -2.41 -0.89; Si 2.75 -1.67 -2.35"}}, "barrier_to_diffusion_eV": {"r²SCAN+rVV10": 2.69, "rev-vdW-DF2": 2.4, "PBE0-D3(BJ)": 2.75, "r²SCAN": 2.73}, "the_step_across_that_top_in_r²SCAN+rVV10": {"gas's_move_Å": 5.6, "film's_largest_move_Å": 1.2, "smallest_ring_found_that_the_gas_passes_through": "Mg₃Si₃O₆", "top_above_the_minima_on_its_two_sides,_at_the_relaxations'_settings_eV": [2.68, 1.08]}}}, "notes_on_the_results": {"doubts": ["The search in cell 1 stopped at its limit, so a lower path is more likely to have been missed there.", "In cell 4, r²SCAN+rVV10 confirmed no saddle at 1 of the path's tops, and slid well aside and below the proposal there, so the value may be too low.", "The search in cell 4 stopped at its limit, so a lower path is more likely to have been missed there.", "In cell 5, r²SCAN+rVV10 confirmed no saddle at 2 of the path's tops, and slid well aside and below the proposal there, so the value may be too low.", "The search in cell 5 stopped at its limit, so a lower path is more likely to have been missed there."]}, "run_times": ["r²SCAN+rVV10 relaxation and vibrations of the free gas, in VASP (1 atoms): 98 s on 16 vCPUs (Intel Xeon).", "single points in r²SCAN+rVV10, then rev-vdW-DF2, then r²SCAN, then PBE0-D3(BJ), in VASP, 16 runs (1 to 111 atoms): 177 to 1,494 s each on 16 vCPUs (AMD EPYC, Intel Xeon).", "r²SCAN+rVV10 relaxation of the film alone, in VASP, 14 runs (110 atoms): 108 to 1,465 s each on 16 vCPUs (AMD EPYC, Intel Xeon).", "the search for sites and paths with the learned potential PET-MAD-S 1.6, 5 runs (111 atoms): 4,418 to 10,768 s each on 16 vCPUs (AMD EPYC, Intel Xeon).", "r²SCAN+rVV10 relaxation of the gas at a site, in VASP, 10 runs (111 atoms): 162 to 263 s each on 16 vCPUs (AMD EPYC, Intel Xeon).", "r²SCAN+rVV10 search for the saddle at a top, in VASP, 45 runs (111 atoms): 310 to 4,058 s each on 16 vCPUs (AMD EPYC, Intel Xeon).", "r²SCAN+rVV10 relaxations from both sides of the highest top, in VASP, 5 runs (111 atoms): 1,075 to 2,020 s each on 16 vCPUs (AMD EPYC, Intel Xeon).", "single points in r²SCAN+rVV10, in VASP, 10 runs (110 atoms): 225 to 329 s each on 16 vCPUs (AMD EPYC, Intel Xeon).", "r²SCAN+rVV10 vibrations of the gas in the held film, in VASP, 10 runs (111 atoms): 297 to 890 s each on 16 vCPUs (AMD EPYC, Intel Xeon)."]}